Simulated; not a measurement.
{"series": "Guests making the same hops into vacancies of amorphous Ni₅₀Zr₅₀, in which only the guest changes", "guest": "Mo", "host": "amorphous Ni₅₀Zr₅₀", "what": "One Mo atom on a site of Ni or Zr, hopping into a vacancy of that site's element beside it. A real glass needn't diffuse by vacancies, which can close up, above all when it's warm.", "method": "Plane-wave PAW DFT in our DFT code, in neutral cells at the host's own lattice, with a Gaussian smearing of 0.1 eV and no vibrational terms. r²SCAN relaxed the atoms to about 0.025 eV/Å, and ran climbing-image elastic bands to 0.06, at the one k-point (¼, ¼, ¼) and without the program's default test that a top has only one unstable direction. Its energies are single points with a search for lower electronic states, on a shifted 2×2×2 mesh, with a smooth cutoff centred on 510 eV, and are extrapolated to no smearing. PBEsol and RPBE have the same structures, scaled to the host's volume in that functional, with no relaxation or search of their own, so a very low barrier can come out negative. They start from r²SCAN's state, or for a foreign guest from V to Ni afresh, with a moment on it.", "search": "The learned potential PET-MAD-S 1.6 tried 96 random vacancies, each with up to three of its nearest like atoms. 54 stayed open at both ends of a hop with a barrier, and each took its easiest such hop. r²SCAN ran 12 of them for the host's own atom, and these are among those that it confirmed. So they aren't a fair sample of all its sites, and probably favour that atom over a guest. A guest starts from that atom's band. The potential also relaxed three bowed paths for it, and r²SCAN ran the lowest that went another way, if that was about as low. Other neighbours' hops, and the vacancy's way back round the guest, weren't tried.", "definitions": "The substitution energy is that of exchanging a host atom for the guest, with both elements as reservoirs. It and the binding count from any lower state to which the host relaxed once its atom was put back (host_settled_by_eV). A vacancy's formation energy is against its own element too. The binding is positive where the guest makes the vacancy cheaper to form. The barrier is the path's top over its start. The activation over the host's own atom is the guest's barrier, less that atom's on the same hop and less the binding. An element's reference is its crystal, relaxed in each functional: body-centred cubic Mo; face-centred cubic Ni (μB an atom: 0.7 in r²SCAN, 0.6 in PBEsol, 0.7 in RPBE); hexagonal close-packed Zr. A rate is (kT/h) exp(−barrier/kT), with that prefactor assumed, for a guest that is already at the start. It ignores the hop back, and so is no rate of diffusion. Neighbours lie within 0.45 Å of the sum of the two covalent radii. Charges and volumes are Bader's, and are null where the program warned of unstable basins at or beside the guest, and for Be, whose charges proved erratic. Moments are Hirshfeld's, and in a host that is otherwise no magnet a small one on the cell alone may be an artefact. atoms_near lists those within 3.6 Å of the guest, by their x, y and z from it in Å. band is at the one k-point, and gives each image's distance of the guest from its start in Å, and its energy in eV. Of the other bands, an unfinished one was usually stopped as too high, so its top is no saddle, and one to no well ends under 0.05 eV below its top. band's_warnings are the program's own codes. estimated_change_at_a_relaxed_volume_eV comes from the pressures and the bulk modulus, and isn't included in any value.", "lab_check": "This missed its check. In 14 cases in glasses of metals alone, changes between guests in the main method's mean activation over the host's own atom were set against those in measured activation energies of diffusion (Hahn et al., 1987; Dörner and Mehrer, 1991; Sharma et al., 1994; Faupel et al., 2003). They were off by a mean of 0.28 eV, or 99% of their measured size, and 3 of the 6 over 0.3 eV had the right sign. No barrier, binding, substitution energy or vacancy's energy was checked by itself.", "known_errors": "Sites differ, and one guest's barriers in one host scatter by a median 60% of their mean. A missed path leaves a barrier too high. Twice as many bowed paths from another seed moved 48 barriers by a mean of 0.000 eV (0.0% of their mean size). Going from the one k-point to the mesh moved 1309 barriers of voids and vacancies by a mean of 0.05 eV (5% of their mean size), and a 3×3×3 mesh then moved 16 voids' barriers by a mean of 0.02 eV (1% of their mean size). VASP's r²SCAN, on the same structures, differed from 23 barriers by a mean of 0.005 eV (0.5% of their mean size). The test of a top's order left 13 voids' barriers unchanged, 12 of them in metallic glasses. Three more, in trial cells of nitrides, gave no comparison, as the repeat found a lower start. No larger cell was tried.", "the_host": {"cells": "3 periodic cells with no surface, chosen from four or five for a low energy and no strong Bragg peak, though so small a cell can be partly ordered or demixed. Learned potentials quenched them from the melt (NEP89, under 1 GPa, at about 1, 20 and 30 K/ps). The learned PET-MAD-S 1.6 annealed each briefly and kept whichever of 380 or more local disturbances, swaps of unlike atoms among them, lowered it, and r²SCAN relaxed it to about zero stress. Such a glass can still settle further, and a deposited film can be more porous, less pure or crystalline.", "atoms_in_a_cell": {"Ni": 50, "Zr": 50}, "in_r²SCAN_without_spin": {"density_g_cm3": 7.52, "one_cell's_rough_bulk_modulus_GPa": 140, "states_at_the_Fermi_level_per_eV_and_atom": 0.84, "mean_Bader_charges_e": {"Ni": -1.28, "Zr": 1.28}}}, "over_the_hops": {"on_Ni_sites": {"substitution_energy_eV": {"count": 2, "mean": {"r²SCAN": 1.48, "PBEsol": 1.41, "RPBE": 1.38}, "r²SCAN's_range": [1.39, 1.57], "r²SCAN's_standard_error": 0.09, "methods'_agreement_beyond_0.05_eV": {"on_each_member's_sign": {"agree": 2, "disagree": 0}, "on_each_pair's_order": {"agree": 1, "disagree": 0}}}, "binding_to_the_vacancy_eV": {"count": 1, "mean": {"r²SCAN": -0.1, "PBEsol": -0.24, "RPBE": -0.2}, "methods'_agreement_beyond_0.05_eV": {"on_each_member's_sign": {"agree": 1, "disagree": 0}}}, "barrier_eV": {"count": 1, "mean": {"r²SCAN": 0.58, "PBEsol": 0.49, "RPBE": 0.54}, "methods'_agreement_beyond_0.05_eV": {"on_each_member's_sign": {"agree": 1, "disagree": 0}}}, "activation_over_the_host's_own_atom_eV": {"count": 1, "mean": {"r²SCAN": 0.08, "PBEsol": 0.14, "RPBE": 0.17}, "methods'_agreement_beyond_0.05_eV": {"on_each_member's_sign": {"agree": 1, "disagree": 0}}}}, "on_Zr_sites": {"substitution_energy_eV": {"count": 2, "mean": {"r²SCAN": 0.85, "PBEsol": 0.81, "RPBE": 0.81}, "r²SCAN's_range": [0.51, 1.19], "r²SCAN's_standard_error": 0.34, "methods'_agreement_beyond_0.05_eV": {"on_each_member's_sign": {"agree": 2, "disagree": 0}, "on_each_pair's_order": {"agree": 1, "disagree": 0}}}, "binding_to_the_vacancy_eV": {"count": 1, "mean": {"r²SCAN": -0.12, "PBEsol": -0.13, "RPBE": -0.09}, "methods'_agreement_beyond_0.05_eV": {"on_each_member's_sign": {"agree": 1, "disagree": 0}}}, "barrier_eV": {"count": 1, "mean": {"r²SCAN": 0.94, "PBEsol": 0.94, "RPBE": 0.96}, "methods'_agreement_beyond_0.05_eV": {"on_each_member's_sign": {"agree": 1, "disagree": 0}}}, "activation_over_the_host's_own_atom_eV": {"count": 1, "mean": {"r²SCAN": 0.92, "PBEsol": 0.87, "RPBE": 0.89}, "methods'_agreement_beyond_0.05_eV": {"on_each_member's_sign": {"agree": 1, "disagree": 0}}}}}, "hops": [{"hop": 1, "cell": 1, "between_sites_of": "Ni", "no_barrier": "From both sites the guest relaxed to within 1 Å of one place, so it makes no hop between them.", "no_binding": "The guest's places with and without the vacancy are 1.6 Å apart, so the difference between two sites might count as binding.", "doubts": ["At the start, the guest lies over 1 Å from its place in the hop of the host's own atom."], "substitution_energy_eV": {"r²SCAN": 1.57, "PBEsol": 1.51, "RPBE": 1.49}, "barrier_of_the_host's_own_atom_eV": {"r²SCAN": 0.18, "PBEsol": 0.24, "RPBE": 0.22}, "vacancy's_formation_energy_with_no_guest_eV": {"r²SCAN": 1.71, "PBEsol": 1.78, "RPBE": 1.68}, "in_r²SCAN": {"with_no_vacancy": {"distance_from_the_site_Å": 0.3, "neighbours": {"Ni": {"count": 2, "shortest_Å": 2.35, "mean_Å": 2.55}, "Zr": {"count": 8, "shortest_Å": 2.65, "mean_Å": 2.92}}, "charge_e": -1.32, "volume_Å³": 23.2, "moment_μB": 0.0}, "at_the_start": {"neighbours": {"Ni": {"count": 2, "shortest_Å": 2.84, "mean_Å": 2.88}, "Zr": {"count": 9, "shortest_Å": 2.74, "mean_Å": 3.06}}, "charge_e": -1.35, "volume_Å³": 26.2, "moment_μB": 0.0, "atoms_near": "Zr 0.53 0.58 -2.62; Zr -0.05 -0.75 2.66; Zr -0.66 -2.24 -1.59; Ni 0.49 2.33 1.56; Zr 2.33 1.65 -0.04; Zr -1.98 1.65 1.26; Ni -0.32 -2.70 1.04; Zr -2.45 0.57 -1.89; Zr -2.96 -1.14 0.70; Zr -0.34 3.25 -0.98; Ni 2.23 0.74 2.49"}}}, {"hop": 2, "cell": 1, "between_sites_of": "Zr", "no_barrier": "Beside this guest, a host atom (Zr) moved into the vacancy, so the guest doesn't make this hop.", "no_binding": "The vacancy didn't stay open beside this guest.", "substitution_energy_eV": {"r²SCAN": 1.19, "PBEsol": 1.14, "RPBE": 1.12}, "barrier_of_the_host's_own_atom_eV": {"r²SCAN": 0.15, "PBEsol": 0.15, "RPBE": 0.18}, "vacancy's_formation_energy_with_no_guest_eV": {"r²SCAN": 2.95, "PBEsol": 3.17, "RPBE": 2.8}, "in_r²SCAN": {"with_no_vacancy": {"distance_from_the_site_Å": 0.1, "neighbours": {"Ni": {"count": 5, "shortest_Å": 2.42, "mean_Å": 2.62}, "Zr": {"count": 8, "shortest_Å": 3.02, "mean_Å": 3.17}}, "charge_e": -0.11, "volume_Å³": 19.3, "moment_μB": 0.0}, "at_the_start": {"neighbours": {"Ni": {"count": 6, "shortest_Å": 2.35, "mean_Å": 2.75}, "Zr": {"count": 7, "shortest_Å": 2.86, "mean_Å": 3.09}}, "charge_e": -0.37, "volume_Å³": 20.2, "moment_μB": 0.0, "atoms_near": "Ni -2.29 0.00 -0.56; Ni 2.28 0.27 0.85; Ni 1.14 2.10 -0.81; Zr 0.44 -0.22 2.81; Ni 0.98 -1.95 -1.89; Zr -0.52 0.03 -2.86; Zr -1.62 -2.24 1.02; Ni -1.41 -2.18 -1.66; Zr 1.97 -2.34 0.54; Zr -1.59 2.66 -0.41; Ni -1.45 1.94 2.13; Zr 2.73 0.07 -1.86; Zr 1.09 2.68 1.69"}}}, {"hop": 3, "cell": 2, "between_sites_of": "Zr", "barrier_eV": {"r²SCAN": 0.94, "PBEsol": 0.94, "RPBE": 0.96}, "end_over_start_eV": {"r²SCAN": 0.41, "PBEsol": 0.5, "RPBE": 0.51}, "substitution_energy_eV": {"r²SCAN": 0.51, "PBEsol": 0.48, "RPBE": 0.49}, "binding_to_the_vacancy_eV": {"r²SCAN": -0.12, "PBEsol": -0.13, "RPBE": -0.09}, "activation_over_the_host's_own_atom_eV": {"r²SCAN": 0.92, "PBEsol": 0.87, "RPBE": 0.89}, "barrier_of_the_host's_own_atom_eV": {"r²SCAN": 0.14, "PBEsol": 0.2, "RPBE": 0.16}, "vacancy's_formation_energy_with_no_guest_eV": {"r²SCAN": 1.67, "PBEsol": 1.68, "RPBE": 1.5}, "log10_of_the_hop's_rate_per_s": {"100 °C": {"r²SCAN": 0.2, "PBEsol": 0.2, "RPBE": 0.0, "spread": 0.2}, "400 °C": {"r²SCAN": 6.1, "PBEsol": 6.1, "RPBE": 6.0, "spread": 0.1}}, "in_r²SCAN": {"with_no_vacancy": {"distance_from_the_site_Å": 0.1, "neighbours": {"Ni": {"count": 6, "shortest_Å": 2.53, "mean_Å": 2.69}, "Zr": {"count": 6, "shortest_Å": 2.66, "mean_Å": 2.99}}, "charge_e": -0.35, "volume_Å³": 19.1, "moment_μB": 0.0}, "at_the_start": {"neighbours": {"Ni": {"count": 6, "shortest_Å": 2.51, "mean_Å": 2.69}, "Zr": {"count": 6, "shortest_Å": 2.68, "mean_Å": 3.07}}, "charge_e": -0.33, "volume_Å³": 19.7, "moment_μB": 0.0, "atoms_near": "Ni 2.34 0.64 -0.64; Ni 0.43 2.00 -1.49; Ni 0.43 -1.84 1.70; Ni 1.84 0.31 1.93; Zr 0.38 2.29 1.34; Zr 0.71 -2.34 -1.33; Zr -1.95 -0.21 -2.08; Ni 0.77 -0.14 -2.76; Ni -1.73 -2.44 -0.33; Zr -2.94 -0.65 1.06; Zr -2.43 2.26 -0.08; Ni -2.00 1.40 2.40"}, "at_the_top": {"neighbours": {"Ni": {"count": 5, "shortest_Å": 2.41, "mean_Å": 2.71}, "Zr": {"count": 6, "shortest_Å": 2.66, "mean_Å": 3.13}}, "charge_e": -0.24, "volume_Å³": 20.5, "moment_μB": 0.0, "cell's_moment_μB": 0.7, "atoms_near": "Ni -1.44 1.55 1.15; Ni 1.37 -1.97 0.29; Ni 2.47 0.35 0.61; Zr 1.15 2.38 -0.27; Zr -2.68 -0.47 -0.39; Ni -1.12 -2.20 -1.62; Zr -0.74 0.22 -2.91; Ni 2.48 0.33 -1.96; Zr -1.86 2.47 -1.22; Zr 0.15 1.50 3.10; Ni 0.13 -2.41 2.54; Zr 1.41 -2.13 -2.53"}, "moving_most_across_the_top": "the guest", "at_the_end": {"neighbours": {"Ni": {"count": 5, "shortest_Å": 2.42, "mean_Å": 2.55}, "Zr": {"count": 6, "shortest_Å": 2.87, "mean_Å": 3.13}}, "charge_e": -0.14, "volume_Å³": 19.9, "moment_μB": 0.0}, "jump_Å": 3.05, "neighbours_left_behind": 8, "other_atoms_that_moved_over_1_Å": [], "band": [[0.0, 0.0], [0.2, 0.15], [0.7, 0.69], [1.1, 0.84], [1.5, 0.96], [2.1, 0.83], [2.7, 0.63], [3.0, 0.46]], "moved_with_spin": false, "rise_in_the_cell's_pressure_from_start_to_top_GPa": 0.14, "estimated_change_at_a_relaxed_volume_eV": {"barrier": 0.02}}}, {"hop": 4, "cell": 3, "between_sites_of": "Ni", "barrier_eV": {"r²SCAN": 0.58, "PBEsol": 0.49, "RPBE": 0.54}, "end_over_start_eV": {"r²SCAN": -0.08, "PBEsol": -0.05, "RPBE": 0.01}, "substitution_energy_eV": {"r²SCAN": 1.39, "PBEsol": 1.31, "RPBE": 1.28}, "binding_to_the_vacancy_eV": {"r²SCAN": -0.1, "PBEsol": -0.24, "RPBE": -0.2}, "activation_over_the_host's_own_atom_eV": {"r²SCAN": 0.08, "PBEsol": 0.14, "RPBE": 0.17}, "barrier_of_the_host's_own_atom_eV": {"r²SCAN": 0.6, "PBEsol": 0.59, "RPBE": 0.57}, "vacancy's_formation_energy_with_no_guest_eV": {"r²SCAN": 1.24, "PBEsol": 1.26, "RPBE": 1.25}, "log10_of_the_hop's_rate_per_s": {"100 °C": {"r²SCAN": 5.0, "PBEsol": 6.3, "RPBE": 5.6, "spread": 1.3}, "400 °C": {"r²SCAN": 8.8, "PBEsol": 9.5, "RPBE": 9.1, "spread": 0.7}}, "host_settled_by_eV": {"r²SCAN": 0.12}, "in_r²SCAN": {"with_no_vacancy": {"distance_from_the_site_Å": 0.2, "neighbours": {"Ni": {"count": 2, "shortest_Å": 2.93, "mean_Å": 2.94}, "Zr": {"count": 8, "shortest_Å": 2.64, "mean_Å": 2.8}}, "charge_e": -1.67, "volume_Å³": 24.4, "moment_μB": 0.0}, "at_the_start": {"neighbours": {"Ni": {"count": 1, "shortest_Å": 2.85, "mean_Å": 2.85}, "Zr": {"count": 9, "shortest_Å": 2.66, "mean_Å": 2.96}}, "charge_e": null, "moment_μB": 0.0, "atoms_near": "Zr -2.02 1.10 1.33; Zr 1.86 0.94 -1.67; Zr 0.66 -2.37 -1.15; Zr 1.96 1.06 1.61; Zr -2.37 -0.91 -1.09; Zr -1.15 -2.11 1.45; Ni -0.13 2.70 0.90; Zr -1.13 2.14 -1.77; Zr -0.33 -0.38 -3.51"}, "at_the_top": {"neighbours": {"Ni": {"count": 1, "shortest_Å": 2.67, "mean_Å": 2.67}, "Zr": {"count": 9, "shortest_Å": 2.6, "mean_Å": 3.04}}, "charge_e": -1.4, "volume_Å³": 25.6, "moment_μB": 0.0, "atoms_near": "Zr 0.06 -0.97 2.42; Ni 2.31 0.41 1.27; Zr 0.37 2.67 0.39; Zr -1.09 -0.79 -2.42; Zr -2.71 -0.76 0.28; Zr 2.20 0.15 -1.84; Zr -0.75 -2.96 -0.02; Ni 0.52 1.65 2.73; Zr 2.14 -2.59 0.05; Zr -0.03 2.33 -2.63"}, "moving_most_across_the_top": "the guest", "at_the_end": {"neighbours": {"Ni": {"count": 3, "shortest_Å": 2.74, "mean_Å": 2.93}, "Zr": {"count": 9, "shortest_Å": 2.64, "mean_Å": 3.04}}, "charge_e": -1.37, "volume_Å³": 24.5, "moment_μB": 0.0}, "jump_Å": 3.4, "neighbours_left_behind": 6, "other_atoms_that_moved_over_1_Å": [], "band": [[0.0, 0.0], [0.5, 0.01], [0.9, 0.11], [1.6, 0.45], [2.0, 0.43], [2.5, 0.49], [2.8, 0.38], [3.2, 0.02], [3.4, -0.09], [3.4, -0.1]], "moved_with_spin": false, "rise_in_the_cell's_pressure_from_start_to_top_GPa": -0.16, "estimated_change_at_a_relaxed_volume_eV": {"barrier": 0.0}}}], "run_times": ["r²SCAN relaxations and elastic bands in our DFT code, for a hop into a vacancy, 7 runs (99 atoms): 18 to 222 s each on one H200.", "searches for lower electronic states, and single points in r²SCAN, PBEsol and RPBE, in our DFT code, 16 runs (99 to 100 atoms): 38 to 202 s each on one H200.", "a search for paths on the learned potential PET-MAD-S 1.6, 4 runs (99 atoms): 491 to 1,416 s each on 4 vCPUs (AMD EPYC).", "r²SCAN relaxations in our DFT code, of a guest on the host's site, 4 runs (100 atoms): 216 to 258 s each on 8 vCPUs (AMD EPYC, Intel Xeon).", "r²SCAN relaxations and elastic bands in our DFT code, for a hop into a vacancy (99 atoms): 28 s on one H100.", "r²SCAN relaxation of an element's crystal in our DFT code, 3 runs (1 to 2 atoms): 7 to 12 s each on 8 vCPUs (AMD EPYC).", "PBEsol relaxation of an element's crystal in our DFT code, 3 runs (1 to 2 atoms): 7 to 8 s each on 8 vCPUs (AMD EPYC).", "RPBE relaxation of an element's crystal in our DFT code, 3 runs (1 to 2 atoms): 6 to 9 s each on 8 vCPUs (AMD EPYC)."]}